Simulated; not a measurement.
{"formula": "CuInTe2", "space_group": "I-42d", "property": "the elastic constants, and the bulk, shear and Young's moduli", "method": {"name": "small strains, starting from the crystal as relaxed in r²SCAN+rVV10", "program": "our DFT code", "run_in": "r²SCAN+rVV10", "as_run": ["Our DFT code strained the relaxed crystal, in r²SCAN+rVV10."], "in_general": "The cell is strained slightly along each independent direction, its atoms are relaxed, and the elastic constants are read from the stresses, in the ground state's own method and magnetic order. The moduli are Hill's means for a dense polycrystal at 0 K. They say how a perfect crystal gives at first, and nothing of when it yields or breaks. Our DFT code, VASP or ABINIT gives the forces and stresses, and our own scripts fit the constants to them. Outside our DFT code they also relax the atoms, and they correct VASP's stress for its cutoff."}, "notes": ["Our DFT code strained the relaxed crystal, in r²SCAN+rVV10."], "structure": {"cell": {"a": 6.199, "c": 12.415}, "sites": [["Cu", "4a", 0, 0, 0], ["In", "4b", 0, 0, 0.5], ["Te", "8d", 0.2156, 0.25, 0.125]], "relaxed_in": "r²SCAN+rVV10", "starting_structure": "a measured one from the Crystallography Open Database"}, "values": {"bulk_modulus_in_GPa": 52, "shear_modulus_in_GPa": 22, "Young's_modulus_in_GPa": 57}, "notes_on_the_results": {"notes": ["Elastic constants in GPa (atoms relaxed under strains of about 1%, x along a and y in the plane of a and b): C₁₁ = 70.1, C₁₂ = 43.7, C₁₃ = 42.9, C₃₃ = 69.4, C₄₄ = 29.9, C₆₆ = 30.3.", "A polycrystal, by Hill's mean: bulk modulus 52.1 GPa, shear modulus 21.7 GPa, Young's modulus 57.1 GPa, Poisson's ratio 0.32."]}, "run_times": {"this_calculation": ["Our DFT code, r²SCAN+rVV10 relaxation in a fixed cell for the elastic constants, 4 runs (8 atoms, 11×11×11 k-mesh): from 3.1 min to 4.5 min (both of those: 5 steps) on 16 vCPUs (Intel Xeon), summing to 16 min."]}}